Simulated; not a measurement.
{"formula": "Sc5O2", "space_group": "C2/c", "property": "surface energy and work function", "of": {"face": "(3 3 1)", "termination": "Sc5O2, with Sc5O2 at 1.60 Å beneath it as cut"}, "method": {"name": "r²SCAN on a slab", "program": "dft", "known_error": "In our r²SCAN tests on four faces of Fe and Ni, work functions were 0.25 to 1.0 eV too low, and Fe's mean surface energy matched measurement; other magnets' are untested."}, "notes": ["The slab was started in the crystal's magnetic order, and no other was tried at the face.", "The surface stress is rough: in our test on one face of a metal, it went from 0.8 to 1.9 N/m with the mesh and the thickness.", "The cut breaks 41.0 Sc–Sc (3.09 to 3.41 Å) and 10.9 Sc–O (2.20 to 2.30 Å) bonds per nm², for the two new faces together.", "The slab is bare and stoichiometric. A learned potential (PET-OMat) chose its cut and starting positions, from which r²SCAN relaxed it. A reconstruction may have been missed, and no other thickness was tried.", "The remaining notes are on the crystal's structure and ground state.", "r²SCAN can give a metal moments that are too large, or that the real one lacks, and can choose the wrong order."], "caution": "The crystal's structure or ground state is in some doubt; see the notes after the results.", "values": {"surface_energy_J_per_m2": 1.3, "work_function_eV": 3.05, "tensile_surface_stress_averaged_over_directions_N_per_m": 1.2, "outer_atoms_move_out_from_slab_middle_A": {"Sc": {"least": -0.08, "greatest": 0.06}, "O": {"least": -0.31, "greatest": -0.17}}}, "structure": {"cell": {"a": 14.182, "b": 5.508, "c": 6.204, "beta": 105.04}, "sites": [["Sc", "4e", 0, 0.0914, 0.25], ["Sc", "8f", 0.1009, 0.4248, 0.9703], ["Sc", "8f", 0.2021, 0.0725, 0.6399], ["O", "8f", 0.1529, 0.2435, 0.3087]], "relaxed_in": "r²SCAN", "starting_structure": "a calculated one from the Alexandria database", "slab": {"atoms": 98, "thickness_A": 11.2, "surface_cell": {"a": 7.61, "b": 19.41, "gamma": 82.6}}}, "ground_state": {"method": "r²SCAN", "program": "dft", "energy_above_hull_meV_per_atom": 47, "magnetic_order": "antiferromagnetic"}, "notes_on_the_results": {"notes": ["The remaining notes are on the crystal's structure and ground state.", "Against the structure on which the magnetic orders were first compared, the lowest one's relaxation strains the crystal by up to 1.4% and shifts atoms by up to 0.07 Å.", "The ground state's bands, in r²SCAN, touch or overlap only slightly, and that functional can close a real gap."]}, "run_times": {"this_property": ["The learned potential PET-OMat, first guess at the structure, which DFT may not use (14 atoms): 7 s on 4 vCPUs (AMD EPYC).", "The learned potential PET-OMat, screening and relaxations of candidate slabs, 7 runs: from 10 s (at most 96 atoms) to 2.8 min (at most 96 atoms, 17 faces) on 16 vCPUs, summing to 8.2 min.", "r²SCAN relaxation in a fixed cell, 3 runs (spin-polarised, cell with vacuum): from 8.8 min (98 atoms, 10 k-points, 6 steps) to 12 min (98 atoms, 14 k-points, 5 steps) on 16 vCPUs (AMD EPYC), summing to 32 min.", "r²SCAN single point, 5 runs (spin-polarised): from 2.6 min (14 atoms, 1,200 k-points) to 31 min (98 atoms, 30 k-points, cell with vacuum) on 16 vCPUs (AMD EPYC), summing to 69 min.", "r²SCAN single point (14 atoms, 972 k-points, spin-polarised): 7 s on one H100 GPU.", "Together these used 29 vCPU-hours and 7 s of an H100.", "These runs were for 3 cuts of its faces together."]}}